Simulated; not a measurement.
{"formula": "Rb3Mn2Cl4F3", "space_group": "Imm2", "property": "refractive index and optical absorption", "method": {"name": "r²SCAN+U by independent particles, moved to HSE06's gap, without excitons, local fields, phonons or spin–orbit coupling", "program": "dft", "known_error": "We have no test on magnets, and in our tests on 54 other crystals with direct gaps over 1.2 eV, it missed the refractive index measured below the gap by 3% on average."}, "notes": ["In a magnet one shift for all transitions is crude, and those within an ion's own shell, which colour many such crystals, are missing.", "The onsets share the error of HSE06's gap. We have no test on such salts of divalent manganese, and in our tests on ten ionic halides without moments, to which it gave 4 to 6 eV, HSE06 was 1.1 to 2.6 eV narrower than the measured band gap.", "The remaining notes are on the crystal's structure and ground state.", "In our tests on five chlorides and bromides, the gap in r²SCAN with a U was up to 1.5 eV too narrow. We have tested no fluoride, whose gap may be several eV too narrow.", "r²SCAN+U can choose the wrong magnetic order, or give one to a crystal that really has none."], "structure": {"cell": {"a": 4.232, "b": 25.588, "c": 5.158}, "sites": [["Rb", "2a", 0, 0, 0], ["Rb", "4d", 0, 0.1844, 0.0857], ["Mn", "4d", 0, 0.4168, 0.0824], ["Cl", "4d", 0, 0.3138, 0.0874], ["Cl", "4d", 0, 0.4107, 0.5914], ["F", "2b", 0, 0.5, 0.1077], ["F", "4d", 0, 0.0814, 0.597]], "relaxed_in": "r²SCAN+U (U = 1.7 eV on Mn)", "starting_structure": "a calculated one from the Alexandria database"}, "values": {"refractive_index_at_long_wavelengths": 1.61, "electronic_permittivity": 2.6, "refractive_index_at_589_nm": 1.63, "refractive_index_at_589_nm_by_polarisation": {"along a": 1.6, "along b": 1.63, "along c": 1.66}, "birefringence_at_long_wavelengths": 0.057, "birefringence_at_589_nm": 0.062, "abbe_number": 51, "onset_of_direct_absorption_at_1_per_μm_eV": 6.16, "onset_above_band_gap_eV": 0.63, "onset_of_direct_absorption_at_10_per_μm_eV": 6.65, "direct_absorption_at_589_nm_per_μm": 0, "efficiency_of_an_ideal_solar_cell_0.5_μm_thick_by_direct_absorption_percent": 0.0}, "ground_state": {"method": "r²SCAN+U", "program": "dft", "energy_above_hull_meV_per_atom": 34, "magnetic_order": "antiferromagnetic"}, "notes_on_the_results": {"notes": ["Every transition is moved up by 0.87 eV, which makes the least direct gap 5.62 eV, as in HSE06. The band gap in HSE06 is 5.53 eV, and without phonons nothing is absorbed between the two.", "The transition across r²SCAN+U's least direct gap is forbidden or nearly so: its Kane energy 2|p|²/m is under 0.01 eV. The first transition at that point whose mean Kane energy is 1 eV or more lies 1.33 eV higher.", "Direct absorption that is under 1 per μm, but can still matter in a thick piece, begins at the least direct gap of 5.62 eV.", "Some polarisation reaches 1 per μm at 6.08 eV, and at 6.33 eV all of them do, a spread of 0.25 eV. By axis, it is first reached at 6.33 eV along a, 6.08 eV along b and 6.14 eV along c.", "Up to 13 eV, the mean ε₂, smoothed by 0.1 eV, has peaks of 1.1 at 6.9 eV, 2.1 at 8.9 eV and 3.1 at 11.2 eV."]}, "run_times": {"this_property": ["HSE06 single point with band energies (24 atoms, 10 k-points, bands at 5 k-points, spin-polarised): 1.8 min on 16 vCPUs (Intel Xeon).", "r²SCAN+U single point with independent-particle optics (24 atoms, 72 k-points, 36-point k-mesh for the optics, 229 bands, k·p interpolation between the k-points, spin-polarised): 3.6 min on 16 vCPUs (Intel Xeon).", "r²SCAN+U single point with independent-particle optics (24 atoms, 72 k-points, 1 k-point for the optics, 79 empty bands, spin-polarised): 1.7 min on 16 vCPUs (Intel Xeon).", "Together these used 1.9 vCPU-hours."]}}